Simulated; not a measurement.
{"formula": "Hf3Ti2Zn", "space_group": "Cmmm", "property": "orbital make-up of the electronic states", "method": {"name": "r²SCAN, with Löwdin's projections of the states", "program": "our DFT code", "known_error": "In our tests on 61 crystals, our DFT code and VASP agreed within 0.05 eV on a centre and 1 point on a share nine times in ten, but another choice of orbitals often changes a share by 10 to 60% of itself, and typically moves a centre by 0.1 eV, or by 0.3 for an early metal's d and 0.7 for a metal's p."}, "notes": ["Our DFT code projects the states on free atoms' orbitals, made orthogonal by Löwdin's method, and our own script averages over energy, so counts and shares are approximate.", "A shell's centre is the mean energy of the middle 80% of its filled states, over all its element's atoms, and its marks are the means around their 10% and 90% points. Its count includes its share of the bonds, so a formally empty shell has one too.", "In our tests against measurement (in arXiv:1505.05245 and arXiv:2007.11150), r²SCAN put the d states of Zn and Cd 1.6 to 3.2 eV too high.", "Energies are from the Fermi level, and states are counted down to −17 eV. A shell may have gaps between its marks, so its centre is a mean and needn't be a level. Weight in a distant band can pull a mark far out, and the centre too.", "Densities of states are of both spins, and are converged to about 5%, except beside narrow peaks and in dips. Those at the Fermi level are averaged over about 0.1 eV, so beside a steep edge they take in its tail.", "The rest of the states lies in shells that aren't named, such as most elements' outer s, or in no orbital, as between the atoms. Most metals' empty p shells aren't projected on, so their neighbours' counts and shares take in part of that weight.", "These states are calculated without spin–orbit coupling, which would split Hf 5d.", "The remaining notes are on the crystal's structure and ground state.", "r²SCAN can give a metal moments that are too large, or that the real one lacks, and can choose the wrong order."], "values": {"filled_shells": {"Hf 5d": {"electrons_per_atom": 3.3, "centre_eV": -1.51, "lower_mark_eV": -3.7, "upper_mark_eV": -0.3}, "Ti 3d": {"electrons_per_atom": 2.9, "centre_eV": -1.19, "lower_mark_eV": -2.7, "upper_mark_eV": -0.3}, "Zn 3d": {"electrons_per_atom": 9.9, "centre_eV": -6.96, "lower_mark_eV": -7.0, "upper_mark_eV": -6.9}}, "states_at_the_fermi_level_per_eV_per_atom": 0.91, "mean_states_per_eV_per_atom_in_ranges_from_the_fermi_level": {"−1.5 to 0 eV": 1.16, "−0.3 to 0 eV": 1.03, "0 to 0.3 eV": 0.8, "0 to 1.5 eV": 0.98}, "shares_at_the_fermi_level_percent": {"Hf 5d": 52, "Ti 3d": 37, "the rest": 11}, "states_at_the_fermi_level_per_eV_per_atom_of_its_element": {"Hf 5d": 0.94, "Ti 3d": 0.99, "Zn 3d": 0.017}}, "structure": {"cell": {"a": 4.469, "b": 13.281, "c": 3.893}, "sites": [["Hf", "2a", 0, 0, 0], ["Hf", "4i", 0, 0.3366, 0], ["Ti", "4j", 0, 0.1705, 0.5], ["Zn", "2c", 0.5, 0, 0.5]], "relaxed_in": "r²SCAN", "starting_structure": "a calculated one from the Alexandria database"}, "ground_state": {"method": "r²SCAN", "program": "our DFT code", "energy_above_hull_meV_per_atom": 89, "magnetic_order": "antiferromagnetic"}, "notes_on_the_results": {"notes": ["Within 1.5 eV of the Fermi level the density of states, per eV and atom and averaged over about 0.1 eV, is highest (1.41) at +1.10 eV. It stays above half of that from −2.33 to +1.48 eV, which reaches beyond those 1.5 eV. Within 1.5 eV of the Fermi level it is lowest (0.68) at the upper end of that range."]}, "run_times": {"this_property": ["Our DFT code, r²SCAN single point with density of states (12 atoms, 9×9×9 k-mesh, 16×16×16 k-mesh for the density of states, spin-polarised): 8.3 min on 16 vCPUs (Intel Xeon)."]}}